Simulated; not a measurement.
{"formula": "BaCaAsI", "space_group": "R3m", "property": "spin–orbit splittings at the band edges", "method": {"name": "r²SCAN with spin–orbit coupling", "program": "dft", "known_error": "In our tests on 11 semiconductors with no atom heavier than tellurium, r²SCAN's split-off energies were typically 5% under the measured ones (in Carrier and Wei, arXiv:cond-mat/0403409), while its gaps are usually too narrow, and its spin splittings have had only one test against measurement (Sakano et al., arXiv:1205.3005)."}, "notes": ["The bands, and so the gap, were made self-consistent with spin–orbit coupling, with no atom moved.", "Coordinates of k are in the reciprocal axes of the conventional cell.", "The remaining notes are on the crystal's structure and ground state.", "The gap in r²SCAN+rVV10 is typically 20 to 30% too narrow, by our tests."], "values": {"r²SCAN_gap_without_the_coupling_eV": 1.62, "r²SCAN_gap_with_the_coupling_eV": 1.54, "valence_top_at": "Γ", "conduction_bottom_at": "zone-boundary point k = (0, 0.5, 1)", "valence_spin_splitting_meV": 0, "valence_spin_splitting_coefficient_α_eV_Å": "under 0.05", "conduction_spin_splitting_meV": 0, "conduction_spin_splitting_coefficient_α_eV_Å": 0.05}, "structure": {"cell": {"a": 4.575, "c": 23.561}, "sites": [["Ba", "3a", 0, 0, 0], ["Ca", "3a", 0, 0, 0.4667], ["As", "3a", 0, 0, 0.7425], ["I", "3a", 0, 0, 0.2261]], "relaxed_in": "r²SCAN+rVV10", "starting_structure": "a calculated one from the Open Quantum Materials Database"}, "ground_state": {"method": "r²SCAN+rVV10", "program": "dft", "energy_above_hull_meV_per_atom": 25, "magnetic_order": "none"}, "notes_on_the_results": {"notes": ["Without the coupling, neither edge is a threefold level that lies clear of the other bands, so no split-off energy is given.", "Spins at the valence edge: the band's two branches lie within 1 meV of each other. Near Γ they have no splitting that is linear in k, or one with a coefficient under 0.05 eV Å.", "Spins at the conduction edge: the band's two branches lie within 1 meV of each other. Near the zone-boundary point k = (0, 0.5, 1) they part by 2αk, with a linear coefficient α of 0.05 eV Å along [1 0 0] and next to nothing across it. The spins keep mostly to one axis, roughly along [1 2 0]. Their component along it makes up 99% of their squared length, with each direction of k weighted by its splitting squared. The points that are equivalent to it, or nearly, have other axes, and over them all the share is 44%. Rashba's pattern makes up 60% of the spins' squared length, with the same weights."]}, "run_times": {"this_property": ["r²SCAN single point, 2 runs (4 atoms): 6 s (64 k-points) and 10 s (256 k-points) on 4 vCPUs (Intel Xeon).", "r²SCAN single point with band energies, 2 runs (4 atoms, 64 k-points): 10 s (bands at 9 k-points) and 12 s (bands at 48 k-points) on 4 vCPUs (Intel Xeon).", "r²SCAN+SOC single point with band energies (4 atoms, 64 k-points, with a search for the band edges over many further k-points): 23 s on 16 vCPUs (Intel Xeon).", "Together these used 8.7 vCPU-minutes."]}}